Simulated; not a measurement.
{"formula": "Cs2GeSe4", "space_group": "C2/m", "property": "dielectric response", "method": {"name": "r²SCAN perturbation theory for the field, and r²SCAN+rVV10 finite displacements for the vibrations, at 0 K", "program": "dft", "known_error": "In our tests against measurements, in r²SCAN, electronic permittivities of main-group and closed-shell compounds were typically 4% too high (65 crystals), and static ones under 20 were 4% off (85, mostly measured at room temperature)."}, "notes": ["The indices and the reflectance, at normal incidence, hold well below the gap and above the vibrations, and the polarisability is by Clausius and Mossotti's relation. A single permittivity is a mean over directions, and the single index and the reflectance follow from the mean electronic permittivity. The principal indices are listed lowest first, and the birefringence is their spread.", "Tensors have x along a and y in the plane of a and b, and a Born tensor is that of the atom at its site's listed position, with a row for each direction of the field. An element's sites are numbered in the structure's order.", "The listed frequencies are harmonic, at Γ and transverse, with each degenerate set given once. Stability away from Γ wasn't calculated.", "The remaining notes are on the crystal's structure and ground state.", "The gap in r²SCAN+rVV10 is typically 20 to 30% too narrow, by our tests."], "caution": "The crystal's structure or ground state is in some doubt; see the notes after the results.", "values": {"static_permittivity": 6.75, "electronic_permittivity": 4.26, "ionic_permittivity": 2.49, "refractive_index": 2.06, "principal_refractive_indices": [1.996, 2.009, 2.182], "birefringence": 0.186, "reflectance_below_the_gap": 0.121, "electronic_polarisability_Å3_per_formula_unit": 31.0, "static_permittivity_tensor": [[7.11, 0, 0.49], [0, 6.68, 0], [0.49, 0, 6.47]], "electronic_permittivity_tensor": [[4.64, 0, 0.27], [0, 3.98, 0], [0.27, 0, 4.16]], "born_charges_e": [{"site": "Cs1", "mean": 1.34, "tensor": [[1.13, 0, 0.27], [0, 1.36, 0], [0.17, 0, 1.54]]}, {"site": "Cs2", "mean": 1.32, "tensor": [[1.55, 0, -0.24], [0, 1.2, 0], [-0.18, 0, 1.22]]}, {"site": "Ge", "mean": 2.13, "tensor": [[2.24, 0, 0.2], [0, 1.72, 0], [-0.63, 0, 2.42]]}, {"site": "Se1", "mean": -1.73, "tensor": [[-2.5, 0, -0.4], [0, -1.22, 0], [-0.41, 0, -1.48]]}, {"site": "Se2", "mean": -1.57, "tensor": [[-1.55, 0, 0.28], [0, -1.11, 0], [0.73, 0, -2.06]]}, {"site": "Se3", "mean": -0.74, "tensor": [[-0.43, 0.15, -0.05], [0.39, -0.97, -0.2], [0.16, -0.18, -0.82]]}], "infrared_active_frequencies_cm-1": [38, 51, 54, 58, 67, 71, 72, 75, 80, 99, 103, 114, 151, 206, 251, 258, 264, 330], "permittivity_that_each_adds": [0.0, 0.02, 0.14, 0.68, 0.35, 0.01, 0.21, 0.33, 0.06, 0.26, 0.04, 0.07, 0.01, 0.0, 0.07, 0.01, 0.13, 0.11], "other_optical_frequencies_cm-1": [27, 37, 40, 47, 49, 53, 56, 56, 70, 71, 79, 93, 98, 103, 120, 125, 201, 236, 261, 275, 330], "highest_polar_longitudinal_frequency_cm-1": 343}, "structure": {"cell": {"a": 15.293, "b": 7.615, "c": 10.082, "beta": 121.8}, "sites": [["Cs", "4i", 0.0897, 0, 0.3555], ["Cs", "4i", 0.3407, 0, 0.2157], ["Ge", "4i", 0.3415, 0, 0.7966], ["Se", "4i", 0.182, 0, 0.7689], ["Se", "4i", 0.3736, 0, 0.5995], ["Se", "8j", 0.0863, 0.2489, 0.0319]], "relaxed_in": "r²SCAN+rVV10", "starting_structure": "a calculated one from the Materials Project"}, "ground_state": {"method": "r²SCAN+rVV10", "program": "dft", "energy_above_hull_meV_per_atom": 0, "magnetic_order": "none"}, "notes_on_the_results": {"notes": ["Of the 2.49 that the ions add to the mean permittivity, 0.68 comes from the vibration at 58 cm⁻¹ (kinetic energy 59% Cs and 32% Se), 0.35 from that at 67 cm⁻¹ (76% Cs and 21% Se) and 0.33 from that at 75 cm⁻¹ (56% Cs, 32% Se and 13% Ge). The lowest vibration that adds 0.1 or more is at 54 cm⁻¹ (72% Cs and 24% Se), and adds 0.14. The polar vibrations' mean frequency, weighted by what each adds and taken over inverse squares, is 72 cm⁻¹.", "The lowest optical vibration's kinetic energy is 61% Se, 23% Cs and 16% Ge, and the highest one's 66% Ge and 34% Se.", "The structure's symmetry forbids piezoelectricity.", "The remaining notes are on the crystal's structure and ground state.", "Learned potentials relaxed some other structures of this formula and put them higher, and DFT didn't calculate them, so one may still be lower."]}, "run_times": {"this_property": ["r²SCAN+rVV10 finite-difference Γ-point phonons with their ground state (14 atoms, 36 k-points): 2.7 min on 16 vCPUs (Intel Xeon).", "r²SCAN DFPT permittivity and Born charges with their ground state (14 atoms, 36 k-points, further k-points of its own for the field's response): 75 s on 16 vCPUs (AMD EPYC).", "Together these used 63 vCPU-minutes."]}}